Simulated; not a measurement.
{"material": "amorphous Hf₀.₈Dy₀.₂O₁.₉ on 4H-SiC", "family": "amorphous insulators on GaN and silicon carbide", "design": {"channel": "4H-SiC", "host": "Hf", "guest": "Dy", "share": 0.2, "nitrogen": 0}, "what": "one periodic stack of amorphous Hf₀.₈Dy₀.₂O₁.₉ and 4H-SiC(0001), with two interfaces", "formula": "Dy6Hf24C120H24O69Si120", "method": "Quenched from the melt with the learned potential PET-MAD, and partly relaxed in r²SCAN (our DFT code) with the channel's inner planes held. The barriers use this stack's line-up, HSE06 edges for the channel, and dielectric-dependent PBE0 edges for the vibrating glass. The channel is two mirrored halves, whose backs are capped with hydrogen and face each other across a gap.", "check_against_measurements": {"summary": "Barriers for holes were compared with 18 photoemission values from three groups, mostly of simple oxides on GaN. A change of insulator within one group's values was 0.63 eV off, against 1.03 eV for predicting no change, but among the metal oxides alone it was hardly better than predicting no change. Barriers for electrons failed the same check (1.6 eV off, no better than no change), and oxynitrides, the interface's own dipole and the other properties are unchecked.", "properties": {"barrier for holes": {"bar": "missed, with an error in a change of 0.63 eV, where 0.5 was allowed and predicting no change gives 1.03", "least_change_taken_as_resolved": "0.65 eV"}}, "failed": {"barrier for electrons": "an error in a change of 1.63 eV, against a bar of 0.50 and 1.60 for predicting no change"}}, "known_limit": "Against 12 measured cases on GaN and SiC, ten of this method's conduction edges were within about 0.8 eV, as often high as low. MgO's was about 3 eV too low, and that of an oxide of Al and Ti 1.5 eV too high. So a change in the barrier for electrons between insulators was no better than predicting none. Where our DFT code holds a lanthanide's 4f shell in the core, it uses pslibrary's PAW files with an added f projector. That projector was set by agreement with VASP, so a repeat in VASP isn't wholly independent.", "caveats": ["The learned potential treated Dy as Y. DFT has Dy with its 4f shell in the core, so the edges leave out any 4f levels.", "By our own rule, a cell is partly crystallised if its cations' strongest Bragg peak is over half a perfect crystal's. Glassy ones have 0.15 to 0.4 of it, and some lie between.", "The hybrid's gaps of these glasses can miss those of real films by about 2 eV either way. Silica's is 9.9 eV against a measured 8.9 (Afanas'ev and Stesmans, 2000), and MgO's barriers on GaN are 2.3 eV for holes and 0.1 for electrons, against a measured 1.2 and 2.8 (Supardan and colleagues, 2019)."], "against_photoemission": "This very pair wasn't compared. In the check's HfO₂ on 4H-SiC, the insulator's conduction edge over the channel's valence edge is 0.23 eV above one group's measured value, and the barrier for holes is 0.57 eV above one group's measured value. This design may miss by another amount.", "quench_ps": 13.8, "partly_crystallised": false, "strongest_bragg_peak_of_the_cations": 0.479, "barriers_ev": {"electrons": 0.944, "holes": 2.121}, "r2scan_gap_at_one_k_point_ev": 3.102, "largest_force_left_ev_angstrom": 0.359, "structure_from_learned_potential": {"lattice_angstrom": [[9.228, 5.328, 0.0], [-9.228, 5.328, 0.0], [0.0, 0.0, 42.56]], "sites_fractional": [["Si", 0.9957, 0.5017, 0.643], ["Si", 0.1708, 0.8396, 0.6448], ["Si", 0.0039, 0.0057, 0.6459], ["Si", 0.1687, 0.3382, 0.6441], ["Si", 0.3327, 0.6692, 0.6444], ["Si", 0.3422, 0.1727, 0.6444], ["Si", 0.501, 0.504, 0.6422], ["Si", 0.6635, 0.8293, 0.6469], ["Si", 0.5011, 0.0009, 0.6432], ["Si", 0.6664, 0.3402, 0.6453], ["Si", 0.8366, 0.6734, 0.643], ["Si", 0.832, 0.1693, 0.6464], ["C", 0.1658, 0.6693, 0.6297], ["C", 0.3358, 0.0037, 0.6288], ["C", 0.1706, 0.1708, 0.6308], ["C", 0.3326, 0.5033, 0.6288], ["C", 0.501, 0.8331, 0.6298], ["C", 0.5025, 0.3376, 0.6285], ["C", 0.6691, 0.6706, 0.6288], ["C", 0.8326, 0.0008, 0.632], ["C", 0.6679, 0.1717, 0.6304], ["C", 0.8322, 0.5036, 0.629], ["C", 0.0043, 0.8403, 0.6297], ["C", 0.9994, 0.3346, 0.63], ["Si", 0.1666, 0.6673, 0.585], ["Si", 0.3335, 0.0006, 0.5848], ["Si", 0.1673, 0.1672, 0.5854], ["Si", 0.3328, 0.5005, 0.5846], ["Si", 0.5004, 0.8329, 0.5852], ["Si", 0.5005, 0.3336, 0.5846], ["Si", 0.6672, 0.6678, 0.5847], ["Si", 0.8328, 0.9998, 0.5861], ["Si", 0.6671, 0.1679, 0.5854], ["Si", 0.8326, 0.5003, 0.5847], ["Si", 0.001, 0.835, 0.5851], ["Si", 0.9996, 0.3331, 0.5851], ["C", 0.1667, 0.5, 0.5701], ["C", 0.3333, 0.8333, 0.5701], ["C", 0.1667, 1.0, 0.5701], ["C", 0.3333, 0.3333, 0.5701], ["C", 0.5, 0.6667, 0.5701], ["C", 0.5, 0.1667, 0.5701], ["C", 0.6667, 0.5, 0.5701], ["C", 0.8333, 0.8333, 0.5701], ["C", 0.6667, 1.0, 0.5701], ["C", 0.8333, 0.3333, 0.5701], ["C", 0.0, 0.6667, 0.5701], ["C", 0.0, 0.1667, 0.5701], ["Si", 0.1667, 0.5, 0.5256], ["Si", 0.3333, 0.8333, 0.5256], ["Si", 0.1667, 1.0, 0.5256], ["Si", 0.3333, 0.3333, 0.5256], ["Si", 0.5, 0.6667, 0.5256], ["Si", 0.5, 0.1667, 0.5256], ["Si", 0.6667, 0.5, 0.5256], ["Si", 0.8333, 0.8333, 0.5256], ["Si", 0.6667, 1.0, 0.5256], ["Si", 0.8333, 0.3333, 0.5256], ["Si", 0.0, 0.6667, 0.5256], ["Si", 0.0, 0.1667, 0.5256], ["C", 0.1667, 0.6667, 0.5108], ["C", 0.3333, 0.0, 0.5108], ["C", 0.1667, 0.1667, 0.5108], ["C", 0.3333, 0.5, 0.5108], ["C", 0.5, 0.8333, 0.5108], ["C", 0.5, 0.3333, 0.5108], ["C", 0.6667, 0.6667, 0.5108], ["C", 0.8333, 0.0, 0.5108], ["C", 0.6667, 0.1667, 0.5108], ["C", 0.8333, 0.5, 0.5108], ["C", 0.0, 0.8333, 0.5108], ["C", 0.0, 0.3333, 0.5108], ["Si", 0.1667, 0.6667, 0.4664], ["Si", 0.3333, 0.0, 0.4664], ["Si", 0.1667, 0.1667, 0.4664], ["Si", 0.3333, 0.5, 0.4664], ["Si", 0.5, 0.8333, 0.4664], ["Si", 0.5, 0.3333, 0.4664], ["Si", 0.6667, 0.6667, 0.4664], ["Si", 0.8333, 0.0, 0.4664], ["Si", 0.6667, 0.1667, 0.4664], ["Si", 0.8333, 0.5, 0.4664], ["Si", 0.0, 0.8333, 0.4664], ["Si", 0.0, 0.3333, 0.4664], ["C", 1.0, 0.5, 0.4518], ["C", 0.1667, 0.8333, 0.4518], ["C", 0.0, 0.0, 0.4518], ["C", 0.1667, 0.3333, 0.4518], ["C", 0.3333, 0.6667, 0.4518], ["C", 0.3333, 0.1667, 0.4518], ["C", 0.5, 0.5, 0.4518], ["C", 0.6667, 0.8333, 0.4518], ["C", 0.5, 1.0, 0.4518], ["C", 0.6667, 0.3333, 0.4518], ["C", 0.8333, 0.6667, 0.4518], ["C", 0.8333, 0.1667, 0.4518], ["Si", 1.0, 0.5, 0.4073], ["Si", 0.1667, 0.8333, 0.4073], ["Si", 0.0, 0.0, 0.4073], ["Si", 0.1667, 0.3333, 0.4073], ["Si", 0.3333, 0.6667, 0.4073], ["Si", 0.3333, 0.1667, 0.4073], ["Si", 0.5, 0.5, 0.4073], ["Si", 0.6667, 0.8333, 0.4073], ["Si", 0.5, 1.0, 0.4073], ["Si", 0.6667, 0.3333, 0.4073], ["Si", 0.8333, 0.6667, 0.4073], ["Si", 0.8333, 0.1667, 0.4073], ["C", 0.1667, 0.6667, 0.3924], ["C", 0.3333, 0.0, 0.3924], ["C", 0.1667, 0.1667, 0.3924], ["C", 0.3333, 0.5, 0.3924], ["C", 0.5, 0.8333, 0.3924], ["C", 0.5, 0.3333, 0.3924], ["C", 0.6667, 0.6667, 0.3924], ["C", 0.8333, 0.0, 0.3924], ["C", 0.6667, 0.1667, 0.3924], ["C", 0.8333, 0.5, 0.3924], ["C", 0.0, 0.8333, 0.3924], ["C", 0.0, 0.3333, 0.3924], ["H", 0.1667, 0.6667, 0.3673], ["H", 0.3333, 0.0, 0.3673], ["H", 0.1667, 0.1667, 0.3673], ["H", 0.3333, 0.5, 0.3673], ["H", 0.5, 0.8333, 0.3673], ["H", 0.5, 0.3333, 0.3673], ["H", 0.6667, 0.6667, 0.3673], ["H", 0.8333, 0.0, 0.3673], ["H", 0.6667, 0.1667, 0.3673], ["H", 0.8333, 0.5, 0.3673], ["H", 0.0, 0.8333, 0.3673], ["H", 0.0, 0.3333, 0.3673], ["Si", 0.9972, 0.4974, 0.9983], ["Si", 0.1678, 0.8331, 0.9979], ["Si", 0.9985, 0.0006, 0.0006], ["Si", 0.1663, 0.3352, 0.0005], ["Si", 0.3347, 0.6679, 0.9994], ["Si", 0.3297, 0.1667, 0.002], ["Si", 0.5001, 0.4973, 0.9995], ["Si", 0.6646, 0.8323, 0.0006], ["Si", 0.5009, 0.002, 0.9994], ["Si", 0.6629, 0.3315, 0.9996], ["Si", 0.8342, 0.6679, 0.0002], ["Si", 0.8322, 0.1655, 0.0004], ["C", 0.165, 0.6653, 0.0131], ["C", 0.3316, 0.9989, 0.0143], ["C", 0.1629, 0.1671, 0.0152], ["C", 0.3346, 0.5007, 0.0143], ["C", 0.4993, 0.834, 0.0146], ["C", 0.4983, 0.3325, 0.0154], ["C", 0.6659, 0.6649, 0.0144], ["C", 0.8319, 0.9988, 0.015], ["C", 0.6669, 0.1675, 0.0146], ["C", 0.8325, 0.4997, 0.0135], ["C", 0.0018, 0.8343, 0.0141], ["C", 0.9994, 0.3343, 0.0146], ["Si", 0.1662, 0.6664, 0.0584], ["Si", 0.3328, 0.9993, 0.0589], ["Si", 0.1657, 0.1668, 0.0595], ["Si", 0.3337, 0.5003, 0.059], ["Si", 0.4998, 0.8335, 0.059], ["Si", 0.4999, 0.3334, 0.0594], ["Si", 0.6663, 0.666, 0.059], ["Si", 0.833, 0.9998, 0.0593], ["Si", 0.6666, 0.1668, 0.059], ["Si", 0.8334, 0.4998, 0.0587], ["Si", 0.0007, 0.8336, 0.0589], ["Si", 1.0, 0.334, 0.059], ["C", 0.1667, 0.5, 0.0738], ["C", 0.3333, 0.8333, 0.0738], ["C", 0.1667, 1.0, 0.0738], ["C", 0.3333, 0.3333, 0.0738], ["C", 0.5, 0.6667, 0.0738], ["C", 0.5, 0.1667, 0.0738], ["C", 0.6667, 0.5, 0.0738], ["C", 0.8333, 0.8333, 0.0738], ["C", 0.6667, 1.0, 0.0738], ["C", 0.8333, 0.3333, 0.0738], ["C", 0.0, 0.6667, 0.0738], ["C", 0.0, 0.1667, 0.0738], ["Si", 0.1667, 0.5, 0.1183], ["Si", 0.3333, 0.8333, 0.1183], ["Si", 0.1667, 1.0, 0.1183], ["Si", 0.3333, 0.3333, 0.1183], ["Si", 0.5, 0.6667, 0.1183], ["Si", 0.5, 0.1667, 0.1183], ["Si", 0.6667, 0.5, 0.1183], ["Si", 0.8333, 0.8333, 0.1183], ["Si", 0.6667, 1.0, 0.1183], ["Si", 0.8333, 0.3333, 0.1183], ["Si", 0.0, 0.6667, 0.1183], ["Si", 0.0, 0.1667, 0.1183], ["C", 0.1667, 0.6667, 0.1331], ["C", 0.3333, 0.0, 0.1331], ["C", 0.1667, 0.1667, 0.1331], ["C", 0.3333, 0.5, 0.1331], ["C", 0.5, 0.8333, 0.1331], ["C", 0.5, 0.3333, 0.1331], ["C", 0.6667, 0.6667, 0.1331], ["C", 0.8333, 0.0, 0.1331], ["C", 0.6667, 0.1667, 0.1331], ["C", 0.8333, 0.5, 0.1331], ["C", 0.0, 0.8333, 0.1331], ["C", 0.0, 0.3333, 0.1331], ["Si", 0.1667, 0.6667, 0.1775], ["Si", 0.3333, 0.0, 0.1775], ["Si", 0.1667, 0.1667, 0.1775], ["Si", 0.3333, 0.5, 0.1775], ["Si", 0.5, 0.8333, 0.1775], ["Si", 0.5, 0.3333, 0.1775], ["Si", 0.6667, 0.6667, 0.1775], ["Si", 0.8333, 0.0, 0.1775], ["Si", 0.6667, 0.1667, 0.1775], ["Si", 0.8333, 0.5, 0.1775], ["Si", 0.0, 0.8333, 0.1775], ["Si", 0.0, 0.3333, 0.1775], ["C", 1.0, 0.5, 0.1921], ["C", 0.1667, 0.8333, 0.1921], ["C", 0.0, 0.0, 0.1921], ["C", 0.1667, 0.3333, 0.1921], ["C", 0.3333, 0.6667, 0.1921], ["C", 0.3333, 0.1667, 0.1921], ["C", 0.5, 0.5, 0.1921], ["C", 0.6667, 0.8333, 0.1921], ["C", 0.5, 1.0, 0.1921], ["C", 0.6667, 0.3333, 0.1921], ["C", 0.8333, 0.6667, 0.1921], ["C", 0.8333, 0.1667, 0.1921], ["Si", 1.0, 0.5, 0.2366], ["Si", 0.1667, 0.8333, 0.2366], ["Si", 0.0, 0.0, 0.2366], ["Si", 0.1667, 0.3333, 0.2366], ["Si", 0.3333, 0.6667, 0.2366], ["Si", 0.3333, 0.1667, 0.2366], ["Si", 0.5, 0.5, 0.2366], ["Si", 0.6667, 0.8333, 0.2366], ["Si", 0.5, 1.0, 0.2366], ["Si", 0.6667, 0.3333, 0.2366], ["Si", 0.8333, 0.6667, 0.2366], ["Si", 0.8333, 0.1667, 0.2366], ["C", 0.1667, 0.6667, 0.2515], ["C", 0.3333, 0.0, 0.2515], ["C", 0.1667, 0.1667, 0.2515], ["C", 0.3333, 0.5, 0.2515], ["C", 0.5, 0.8333, 0.2515], ["C", 0.5, 0.3333, 0.2515], ["C", 0.6667, 0.6667, 0.2515], ["C", 0.8333, 0.0, 0.2515], ["C", 0.6667, 0.1667, 0.2515], ["C", 0.8333, 0.5, 0.2515], ["C", 0.0, 0.8333, 0.2515], ["C", 0.0, 0.3333, 0.2515], ["H", 0.1667, 0.6667, 0.2766], ["H", 0.3333, 0.0, 0.2766], ["H", 0.1667, 0.1667, 0.2766], ["H", 0.3333, 0.5, 0.2766], ["H", 0.5, 0.8333, 0.2766], ["H", 0.5, 0.3333, 0.2766], ["H", 0.6667, 0.6667, 0.2766], ["H", 0.8333, 0.0, 0.2766], ["H", 0.6667, 0.1667, 0.2766], ["H", 0.8333, 0.5, 0.2766], ["H", 0.0, 0.8333, 0.2766], ["H", 0.0, 0.3333, 0.2766], ["Hf", 0.4382, 0.376, 0.8136], ["O", 0.1675, 0.8255, 0.9587], ["Hf", 0.3496, 0.5183, 0.9313], ["O", 0.7149, 0.8192, 0.8336], ["O", 0.9827, 0.4983, 0.6819], ["O", 0.3445, 0.0891, 0.9119], ["Hf", 0.4039, 0.7075, 0.7855], ["O", 0.8013, 0.3998, 0.8428], ["O", 0.5713, 0.183, 0.8254], ["O", 0.8818, 0.6983, 0.8392], ["O", 0.7591, 0.3744, 0.7391], ["O", 0.0208, 0.3411, 0.7407], ["O", 0.0192, 0.9026, 0.9077], ["O", 0.4986, 0.4567, 0.8565], ["O", 0.3177, 0.1738, 0.9638], ["Hf", 0.7887, 0.192, 0.7299], ["O", 0.308, 0.17, 0.8199], ["O", 0.1661, 0.2106, 0.7671], ["O", 0.7917, 0.0181, 0.7455], ["O", 0.3102, 0.5602, 0.7426], ["Hf", 0.7337, 0.3605, 0.7942], ["O", 0.4944, 0.4875, 0.9602], ["O", 0.9577, 0.7717, 0.7439], ["O", 0.9965, 0.9985, 0.961], ["O", 0.0835, 0.6326, 0.7303], ["Hf", 0.982, 0.2102, 0.8599], ["O", 0.0332, 0.0459, 0.8495], ["Dy", 0.0007, 0.6672, 0.9254], ["O", 0.797, 0.6567, 0.8987], ["O", 0.1654, 0.9085, 0.7956], ["Dy", 0.7772, 0.697, 0.7855], ["O", 0.1668, 0.3428, 0.9613], ["O", 0.5502, 0.9232, 0.7984], ["O", 0.1191, 0.4119, 0.8476], ["O", 0.645, 0.329, 0.9616], ["O", 0.8441, 0.6823, 0.9611], ["Hf", 0.7078, 0.513, 0.8601], ["O", 0.4954, 0.99, 0.6811], ["Hf", 0.502, 0.5805, 0.7222], ["O", 0.6945, 0.5945, 0.7336], ["O", 0.1648, 0.4775, 0.9097], ["O", 0.4302, 0.6798, 0.896], ["O", 0.013, 0.0154, 0.6853], ["O", 0.5793, 0.7144, 0.7651], ["O", 0.1691, 0.3467, 0.6834], ["O", 0.3384, 0.479, 0.7988], ["O", 0.8288, 0.1743, 0.685], ["O", 0.3946, 0.7179, 0.8369], ["Hf", 0.1271, 0.3763, 0.7831], ["O", 0.7658, 0.0812, 0.8456], ["O", 0.8506, 0.6877, 0.6814], ["Hf", 0.8879, 0.8493, 0.8646], ["O", 0.9975, 0.1982, 0.8097], ["O", 0.3327, 0.3294, 0.9142], ["Hf", 0.873, 0.5755, 0.7167], ["O", 0.3219, 0.6625, 0.6834], ["Hf", 0.8197, 0.8296, 0.9342], ["Hf", 0.1527, 0.5069, 0.7094], ["O", 0.3417, 0.6657, 0.9607], ["Dy", 0.8383, 0.8668, 0.7167], ["O", 0.168, 0.5885, 0.7925], ["Dy", 0.3703, 0.8972, 0.9229], ["Hf", 0.1062, 0.0636, 0.8021], ["Dy", 0.4186, 0.0502, 0.7876], ["O", 0.1754, 0.7257, 0.891], ["Hf", 0.6696, 0.1978, 0.8655], ["O", 0.6673, 0.3575, 0.6839], ["O", 0.6279, 0.3344, 0.893], ["Hf", 0.2371, 0.6007, 0.8689], ["O", 0.8443, 0.1701, 0.9622], ["O", 0.8965, 0.5643, 0.7837], ["O", 0.4117, 0.3723, 0.7321], ["O", 0.9878, 0.487, 0.9585], ["O", 0.4991, 0.0023, 0.9617], ["O", 0.5638, 0.101, 0.7353], ["Hf", 0.9827, 0.3085, 0.9318], ["O", 0.8999, 0.9302, 0.7877], ["Hf", 0.0973, 0.7187, 0.773], ["Hf", 0.7684, 0.0188, 0.7954], ["O", 0.3178, 0.0743, 0.737], ["Hf", 0.4925, 0.2927, 0.9298], ["Hf", 0.3491, 0.9271, 0.7142], ["Hf", 0.5329, 0.2754, 0.7238], ["O", 0.4978, 0.5114, 0.6796], ["O", 0.3301, 0.8286, 0.7583], ["O", 0.8667, 0.2714, 0.892], ["O", 0.0403, 0.1777, 0.9053], ["O", 0.6564, 0.8086, 0.6857], ["O", 0.7892, 0.2125, 0.7821], ["Dy", 0.1999, 0.1887, 0.716], ["O", 0.5299, 0.288, 0.7747], ["O", 0.5342, 0.99, 0.8831], ["O", 0.6551, 0.4974, 0.8112], ["Hf", 0.1681, 0.1076, 0.9259], ["O", 0.6743, 0.8292, 0.9622], ["Hf", 0.5811, 0.8466, 0.8626], ["O", 0.7436, 0.8745, 0.8945], ["O", 0.3617, 0.1822, 0.6829], ["O", 0.1868, 0.8509, 0.6832]]}, "structure_after_r2scan": {"lattice_angstrom": [[9.228, 5.328, 0.0], [-9.228, 5.328, 0.0], [0.0, 0.0, 42.56]], "sites_fractional": [["Si", 0.9961, 0.4977, 0.6433], ["Si", 0.1676, 0.8358, 0.6434], ["Si", 0.0025, 0.0021, 0.6448], ["Si", 0.1697, 0.3341, 0.6432], ["Si", 0.3323, 0.6701, 0.6438], ["Si", 0.3397, 0.1695, 0.6437], ["Si", 0.501, 0.5039, 0.6432], ["Si", 0.6679, 0.8315, 0.6458], ["Si", 0.4987, 0.0014, 0.6444], ["Si", 0.6645, 0.3353, 0.6446], ["Si", 0.8367, 0.6676, 0.6434], ["Si", 0.8321, 0.1656, 0.6451], ["C", 0.1643, 0.6664, 0.6292], ["C", 0.3345, 0.0012, 0.6286], ["C", 0.1695, 0.1674, 0.6299], ["C", 0.3333, 0.5034, 0.6291], ["C", 0.5015, 0.8349, 0.6306], ["C", 0.5011, 0.3368, 0.6287], ["C", 0.6695, 0.6681, 0.6292], ["C", 0.8341, 0.0002, 0.6304], ["C", 0.6663, 0.1679, 0.6303], ["C", 0.8321, 0.4993, 0.6291], ["C", 0.0014, 0.8361, 0.6293], ["C", 0.0002, 0.3322, 0.6298], ["Si", 0.1661, 0.6665, 0.5848], ["Si", 0.3336, 0.0003, 0.5847], ["Si", 0.167, 0.1664, 0.585], ["Si", 0.3332, 0.5008, 0.5848], ["Si", 0.5005, 0.8336, 0.5854], ["Si", 0.5004, 0.334, 0.5847], ["Si", 0.6674, 0.667, 0.585], ["Si", 0.8333, 0.9997, 0.5855], ["Si", 0.6663, 0.1667, 0.5854], ["Si", 0.8327, 0.4996, 0.5847], ["Si", 0.0001, 0.834, 0.5849], ["Si", 0.9998, 0.3328, 0.585], ["C", 0.1667, 0.5, 0.5701], ["C", 0.3333, 0.8333, 0.5701], ["C", 0.1667, 1.0, 0.5701], ["C", 0.3333, 0.3333, 0.5701], ["C", 0.5, 0.6667, 0.5701], ["C", 0.5, 0.1667, 0.5701], ["C", 0.6667, 0.5, 0.5701], ["C", 0.8333, 0.8333, 0.5701], ["C", 0.6667, 1.0, 0.5701], ["C", 0.8333, 0.3333, 0.5701], ["C", 0.0, 0.6667, 0.5701], ["C", 0.0, 0.1667, 0.5701], ["Si", 0.1667, 0.5, 0.5256], ["Si", 0.3333, 0.8333, 0.5256], ["Si", 0.1667, 1.0, 0.5256], ["Si", 0.3333, 0.3333, 0.5256], ["Si", 0.5, 0.6667, 0.5256], ["Si", 0.5, 0.1667, 0.5256], ["Si", 0.6667, 0.5, 0.5256], ["Si", 0.8333, 0.8333, 0.5256], ["Si", 0.6667, 1.0, 0.5256], ["Si", 0.8333, 0.3333, 0.5256], ["Si", 0.0, 0.6667, 0.5256], ["Si", 0.0, 0.1667, 0.5256], ["C", 0.1667, 0.6667, 0.5108], ["C", 0.3333, 0.0, 0.5108], ["C", 0.1667, 0.1667, 0.5108], ["C", 0.3333, 0.5, 0.5108], ["C", 0.5, 0.8333, 0.5108], ["C", 0.5, 0.3333, 0.5108], ["C", 0.6667, 0.6667, 0.5108], ["C", 0.8333, 0.0, 0.5108], ["C", 0.6667, 0.1667, 0.5108], ["C", 0.8333, 0.5, 0.5108], ["C", 0.0, 0.8333, 0.5108], ["C", 0.0, 0.3333, 0.5108], ["Si", 0.1667, 0.6667, 0.4664], ["Si", 0.3333, 0.0, 0.4664], ["Si", 0.1667, 0.1667, 0.4664], ["Si", 0.3333, 0.5, 0.4664], ["Si", 0.5, 0.8333, 0.4664], ["Si", 0.5, 0.3333, 0.4664], ["Si", 0.6667, 0.6667, 0.4664], ["Si", 0.8333, 0.0, 0.4664], ["Si", 0.6667, 0.1667, 0.4664], ["Si", 0.8333, 0.5, 0.4664], ["Si", 0.0, 0.8333, 0.4664], ["Si", 0.0, 0.3333, 0.4664], ["C", 1.0, 0.5, 0.4518], ["C", 0.1667, 0.8333, 0.4518], ["C", 0.0, 0.0, 0.4518], ["C", 0.1667, 0.3333, 0.4518], ["C", 0.3333, 0.6667, 0.4518], ["C", 0.3333, 0.1667, 0.4518], ["C", 0.5, 0.5, 0.4518], ["C", 0.6667, 0.8333, 0.4518], ["C", 0.5, 1.0, 0.4518], ["C", 0.6667, 0.3333, 0.4518], ["C", 0.8333, 0.6667, 0.4518], ["C", 0.8333, 0.1667, 0.4518], ["Si", 1.0, 0.5, 0.4073], ["Si", 0.1667, 0.8333, 0.4073], ["Si", 0.0, 0.0, 0.4073], ["Si", 0.1667, 0.3333, 0.4073], ["Si", 0.3333, 0.6667, 0.4073], ["Si", 0.3333, 0.1667, 0.4073], ["Si", 0.5, 0.5, 0.4073], ["Si", 0.6667, 0.8333, 0.4073], ["Si", 0.5, 1.0, 0.4073], ["Si", 0.6667, 0.3333, 0.4073], ["Si", 0.8333, 0.6667, 0.4073], ["Si", 0.8333, 0.1667, 0.4073], ["C", 0.1667, 0.6667, 0.3924], ["C", 0.3333, 0.0, 0.3924], ["C", 0.1667, 0.1667, 0.3924], ["C", 0.3333, 0.5, 0.3924], ["C", 0.5, 0.8333, 0.3924], ["C", 0.5, 0.3333, 0.3924], ["C", 0.6667, 0.6667, 0.3924], ["C", 0.8333, 0.0, 0.3924], ["C", 0.6667, 0.1667, 0.3924], ["C", 0.8333, 0.5, 0.3924], ["C", 0.0, 0.8333, 0.3924], ["C", 0.0, 0.3333, 0.3924], ["H", 0.1667, 0.6667, 0.3673], ["H", 0.3333, 0.0, 0.3673], ["H", 0.1667, 0.1667, 0.3673], ["H", 0.3333, 0.5, 0.3673], ["H", 0.5, 0.8333, 0.3673], ["H", 0.5, 0.3333, 0.3673], ["H", 0.6667, 0.6667, 0.3673], ["H", 0.8333, 0.0, 0.3673], ["H", 0.6667, 0.1667, 0.3673], ["H", 0.8333, 0.5, 0.3673], ["H", 0.0, 0.8333, 0.3673], ["H", 0.0, 0.3333, 0.3673], ["Si", 0.9968, 0.4941, 0.9979], ["Si", 0.1673, 0.831, 0.9978], ["Si", 0.9991, 0.9993, 0.0014], ["Si", 0.1671, 0.3333, 0.0008], ["Si", 0.3344, 0.6658, 0.9983], ["Si", 0.3301, 0.1639, 0.0017], ["Si", 0.5005, 0.4995, 0.0005], ["Si", 0.6649, 0.8328, 0.0011], ["Si", 0.4998, 0.0022, 0.9985], ["Si", 0.6623, 0.3308, 0.9988], ["Si", 0.8325, 0.6665, 0.0001], ["Si", 0.8318, 0.1636, 0.0006], ["C", 0.1649, 0.6631, 0.0126], ["C", 0.3315, 0.9972, 0.0144], ["C", 0.1645, 0.1659, 0.0152], ["C", 0.3335, 0.5002, 0.0146], ["C", 0.4982, 0.8336, 0.0139], ["C", 0.4981, 0.3317, 0.015], ["C", 0.6667, 0.666, 0.015], ["C", 0.8326, 0.9984, 0.0154], ["C", 0.6663, 0.1666, 0.0142], ["C", 0.8321, 0.4985, 0.013], ["C", 0.0012, 0.8324, 0.0141], ["C", 0.9993, 0.3321, 0.0146], ["Si", 0.1663, 0.6658, 0.0581], ["Si", 0.3328, 0.9988, 0.0588], ["Si", 0.166, 0.1665, 0.0595], ["Si", 0.3333, 0.5003, 0.059], ["Si", 0.4992, 0.8334, 0.0586], ["Si", 0.4998, 0.333, 0.0592], ["Si", 0.6667, 0.6664, 0.0592], ["Si", 0.8332, 0.9997, 0.0595], ["Si", 0.6662, 0.1665, 0.0587], ["Si", 0.8332, 0.4995, 0.0584], ["Si", 0.0006, 0.833, 0.0589], ["Si", 1.0, 0.3336, 0.059], ["C", 0.1667, 0.5, 0.0738], ["C", 0.3333, 0.8333, 0.0738], ["C", 0.1667, 1.0, 0.0738], ["C", 0.3333, 0.3333, 0.0738], ["C", 0.5, 0.6667, 0.0738], ["C", 0.5, 0.1667, 0.0738], ["C", 0.6667, 0.5, 0.0738], ["C", 0.8333, 0.8333, 0.0738], ["C", 0.6667, 1.0, 0.0738], ["C", 0.8333, 0.3333, 0.0738], ["C", 0.0, 0.6667, 0.0738], ["C", 0.0, 0.1667, 0.0738], ["Si", 0.1667, 0.5, 0.1183], ["Si", 0.3333, 0.8333, 0.1183], ["Si", 0.1667, 1.0, 0.1183], ["Si", 0.3333, 0.3333, 0.1183], ["Si", 0.5, 0.6667, 0.1183], ["Si", 0.5, 0.1667, 0.1183], ["Si", 0.6667, 0.5, 0.1183], ["Si", 0.8333, 0.8333, 0.1183], ["Si", 0.6667, 1.0, 0.1183], ["Si", 0.8333, 0.3333, 0.1183], ["Si", 0.0, 0.6667, 0.1183], ["Si", 0.0, 0.1667, 0.1183], ["C", 0.1667, 0.6667, 0.1331], ["C", 0.3333, 0.0, 0.1331], ["C", 0.1667, 0.1667, 0.1331], ["C", 0.3333, 0.5, 0.1331], ["C", 0.5, 0.8333, 0.1331], ["C", 0.5, 0.3333, 0.1331], ["C", 0.6667, 0.6667, 0.1331], ["C", 0.8333, 0.0, 0.1331], ["C", 0.6667, 0.1667, 0.1331], ["C", 0.8333, 0.5, 0.1331], ["C", 0.0, 0.8333, 0.1331], ["C", 0.0, 0.3333, 0.1331], ["Si", 0.1667, 0.6667, 0.1775], ["Si", 0.3333, 0.0, 0.1775], ["Si", 0.1667, 0.1667, 0.1775], ["Si", 0.3333, 0.5, 0.1775], ["Si", 0.5, 0.8333, 0.1775], ["Si", 0.5, 0.3333, 0.1775], ["Si", 0.6667, 0.6667, 0.1775], ["Si", 0.8333, 0.0, 0.1775], ["Si", 0.6667, 0.1667, 0.1775], ["Si", 0.8333, 0.5, 0.1775], ["Si", 0.0, 0.8333, 0.1775], ["Si", 0.0, 0.3333, 0.1775], ["C", 1.0, 0.5, 0.1921], ["C", 0.1667, 0.8333, 0.1921], ["C", 0.0, 0.0, 0.1921], ["C", 0.1667, 0.3333, 0.1921], ["C", 0.3333, 0.6667, 0.1921], ["C", 0.3333, 0.1667, 0.1921], ["C", 0.5, 0.5, 0.1921], ["C", 0.6667, 0.8333, 0.1921], ["C", 0.5, 1.0, 0.1921], ["C", 0.6667, 0.3333, 0.1921], ["C", 0.8333, 0.6667, 0.1921], ["C", 0.8333, 0.1667, 0.1921], ["Si", 1.0, 0.5, 0.2366], ["Si", 0.1667, 0.8333, 0.2366], ["Si", 0.0, 0.0, 0.2366], ["Si", 0.1667, 0.3333, 0.2366], ["Si", 0.3333, 0.6667, 0.2366], ["Si", 0.3333, 0.1667, 0.2366], ["Si", 0.5, 0.5, 0.2366], ["Si", 0.6667, 0.8333, 0.2366], ["Si", 0.5, 1.0, 0.2366], ["Si", 0.6667, 0.3333, 0.2366], ["Si", 0.8333, 0.6667, 0.2366], ["Si", 0.8333, 0.1667, 0.2366], ["C", 0.1667, 0.6667, 0.2515], ["C", 0.3333, 0.0, 0.2515], ["C", 0.1667, 0.1667, 0.2515], ["C", 0.3333, 0.5, 0.2515], ["C", 0.5, 0.8333, 0.2515], ["C", 0.5, 0.3333, 0.2515], ["C", 0.6667, 0.6667, 0.2515], ["C", 0.8333, 0.0, 0.2515], ["C", 0.6667, 0.1667, 0.2515], ["C", 0.8333, 0.5, 0.2515], ["C", 0.0, 0.8333, 0.2515], ["C", 0.0, 0.3333, 0.2515], ["H", 0.1667, 0.6667, 0.2766], ["H", 0.3333, 0.0, 0.2766], ["H", 0.1667, 0.1667, 0.2766], ["H", 0.3333, 0.5, 0.2766], ["H", 0.5, 0.8333, 0.2766], ["H", 0.5, 0.3333, 0.2766], ["H", 0.6667, 0.6667, 0.2766], ["H", 0.8333, 0.0, 0.2766], ["H", 0.6667, 0.1667, 0.2766], ["H", 0.8333, 0.5, 0.2766], ["H", 0.0, 0.8333, 0.2766], ["H", 0.0, 0.3333, 0.2766], ["Hf", 0.4395, 0.3457, 0.8068], ["O", 0.1662, 0.8229, 0.9586], ["Hf", 0.352, 0.4977, 0.9321], ["O", 0.6866, 0.7188, 0.8424], ["O", 0.987, 0.488, 0.6823], ["O", 0.3354, 0.0502, 0.9111], ["Hf", 0.3981, 0.6649, 0.7872], ["O", 0.7965, 0.3684, 0.8398], ["O", 0.6031, 0.1334, 0.8183], ["O", 0.8958, 0.6719, 0.8351], ["O", 0.7637, 0.343, 0.7354], ["O", 0.0363, 0.3185, 0.7367], ["O", 0.0118, 0.8758, 0.9099], ["O", 0.4889, 0.3981, 0.8508], ["O", 0.3178, 0.159, 0.9634], ["Hf", 0.8035, 0.1697, 0.7289], ["O", 0.3185, 0.1399, 0.8155], ["O", 0.1469, 0.1632, 0.7666], ["O", 0.8073, 0.9957, 0.747], ["O", 0.3238, 0.5492, 0.7395], ["Hf", 0.7369, 0.3306, 0.7905], ["O", 0.4994, 0.5042, 0.9622], ["O", 0.9705, 0.7651, 0.7458], ["O", 0.9981, 0.997, 0.9617], ["O", 0.1108, 0.6415, 0.728], ["Hf", 0.988, 0.1767, 0.8624], ["O", 0.0442, 0.0125, 0.8529], ["Dy", 0.9953, 0.656, 0.926], ["O", 0.8066, 0.6195, 0.8944], ["O", 0.1654, 0.877, 0.7974], ["Dy", 0.7842, 0.674, 0.7859], ["O", 0.17, 0.3382, 0.9616], ["O", 0.5703, 0.8706, 0.8028], ["O", 0.1081, 0.3831, 0.8503], ["O", 0.6451, 0.3274, 0.9607], ["O", 0.8379, 0.6794, 0.9608], ["Hf", 0.7033, 0.4829, 0.8562], ["O", 0.4834, 0.9998, 0.6835], ["Hf", 0.5039, 0.5351, 0.7264], ["O", 0.7114, 0.5869, 0.7333], ["O", 0.1645, 0.4574, 0.9104], ["O", 0.4272, 0.6562, 0.8954], ["O", 0.0111, 0.0061, 0.6842], ["O", 0.5665, 0.648, 0.7706], ["O", 0.1773, 0.3382, 0.6824], ["O", 0.317, 0.4331, 0.7969], ["O", 0.8281, 0.1625, 0.6835], ["O", 0.3801, 0.6808, 0.8366], ["Hf", 0.1026, 0.3325, 0.7831], ["O", 0.7748, 0.0395, 0.8463], ["O", 0.8551, 0.6717, 0.682], ["Hf", 0.8859, 0.8068, 0.8645], ["O", 0.0115, 0.1672, 0.8138], ["O", 0.3522, 0.3133, 0.9154], ["Hf", 0.8789, 0.5572, 0.7183], ["O", 0.3182, 0.675, 0.6832], ["Hf", 0.8215, 0.8342, 0.9359], ["Hf", 0.1618, 0.4926, 0.7086], ["O", 0.3419, 0.6627, 0.9592], ["Dy", 0.8416, 0.8438, 0.7146], ["O", 0.1562, 0.5477, 0.7907], ["Dy", 0.375, 0.8636, 0.9233], ["Hf", 0.106, 0.0298, 0.8047], ["Dy", 0.4169, 0.0177, 0.7862], ["O", 0.1715, 0.7044, 0.8921], ["Hf", 0.6763, 0.1647, 0.8631], ["O", 0.659, 0.3389, 0.6831], ["O", 0.6221, 0.2936, 0.8893], ["Hf", 0.227, 0.5747, 0.8699], ["O", 0.8427, 0.1631, 0.9624], ["O", 0.8948, 0.5344, 0.7757], ["O", 0.4184, 0.3306, 0.7329], ["O", 0.9874, 0.4776, 0.9583], ["O", 0.4962, 0.0088, 0.9603], ["O", 0.5887, 0.0726, 0.7407], ["Hf", 0.9838, 0.2947, 0.9319], ["O", 0.8831, 0.9, 0.7984], ["Hf", 0.1023, 0.6943, 0.7737], ["Hf", 0.7795, 0.0126, 0.7957], ["O", 0.3219, 0.0298, 0.7341], ["Hf", 0.4928, 0.2466, 0.9273], ["Hf", 0.3226, 0.8606, 0.7121], ["Hf", 0.5253, 0.2134, 0.7197], ["O", 0.497, 0.5157, 0.681], ["O", 0.3362, 0.7994, 0.762], ["O", 0.8646, 0.2381, 0.8916], ["O", 0.0486, 0.1602, 0.908], ["O", 0.6749, 0.8238, 0.684], ["O", 0.8542, 0.2271, 0.7814], ["Dy", 0.1963, 0.1644, 0.7157], ["O", 0.5329, 0.2511, 0.7721], ["O", 0.5346, 0.9617, 0.8816], ["O", 0.6598, 0.4642, 0.807], ["Hf", 0.1697, 0.0789, 0.9266], ["O", 0.6755, 0.8359, 0.9627], ["Hf", 0.5787, 0.8098, 0.8603], ["O", 0.7456, 0.8517, 0.8945], ["O", 0.3552, 0.1751, 0.682], ["O", 0.1765, 0.8407, 0.6818]]}, "definitions": "The barrier for holes is the channel's valence edge less the insulator's, and that for electrons is the insulator's conduction edge less the channel's. By our own rule, the glass's valence edge passes over one filled level for every 20 anions, which in oxides usually puts it 0.2 to 0.7 eV under the highest, and with nitrogen can put it further. Its conduction edge passes over up to as many empty levels that are spread over fewer than ten atoms.", "run_times": ["r²SCAN and HSE06 on the channel's crystal in our DFT code (8 atoms): 8 s on 16 vCPUs (Intel Xeon).", "melt, quench and vibrations of the glass with PET-MAD, 6 runs (87 atoms): 1,244 to 1,996 s each on 4 vCPUs (AMD EPYC).", "r²SCAN relaxation of the glass in our DFT code, 6 runs (87 atoms): 182 to 443 s each on 16 vCPUs (Intel Xeon).", "levels of the glass in our DFT code, once with HSE06 and twice with dielectric-dependent PBE0, 6 runs (87 atoms): 542 to 656 s each on 16 vCPUs (Intel Xeon).", "melt and quench of the insulator on the channel with PET-MAD, 10 runs (267 atoms): 1,197 to 1,462 s each on 16 vCPUs (AMD EPYC).", "r²SCAN relaxation of the stack in our DFT code, 10 runs (363 atoms): 322 to 644 s each on 16 vCPUs (Intel Xeon)."]}